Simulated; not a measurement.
{"formula": "Cu2MgSiS4", "space_group": "I-42m", "property": "Pockels effect", "method": {"name": "r²SCAN perturbation theory for χ⁽²⁾, the Raman tensors, the Born charges and the vibrations at Γ, in a clamped cell at 0 K and at low optical frequency", "program": "The DFT code for χ⁽²⁾, the Raman tensors and the refractive indices for the vibrations, the Born charges and the clamped permittivity for the crystal's structure, with our own scripts for combining those by Veithen, Gonze and Ghosez's formula", "known_error": "In our tests on ten bulk crystals with gaps over 1.5 eV in r²SCAN, a main entry was typically 16% from the measured one and 0.6 to 1.3 times it, but three or four times off against films of AlN and GaN, and other entries were rougher."}, "notes": ["r is in Voigt's notation, with x, y and z along a, b and c. Symmetry gives the entries that aren't listed, and all change sign in the inverted crystal.", "Each largest value is over all polarisations of the light and directions of the field. The field's sense, which isn't given, is the one that makes r positive, and its parts' signs follow that.", "A field E changes the refractive index n by −n³rE/2.", "Copper's filled 3d levels lie too high in r²SCAN, which often makes the gap far too narrow, so the electrons' response may be several times too large.", "The remaining notes are on the crystal's structure and ground state.", "r²SCAN puts Cu's and Ag's filled d levels too high, so such a compound's gap is typically 0.6 to 1.1 eV too narrow, and can close."], "values": {"largest_r_pm_per_V": 0.61, "largest_n3r_pm_per_V": 9.27, "largest_n3r_over_the_permittivity_along_the_field_pm_per_V": 1.13, "of_the_largest_r": {"light_polarised": "at θ = 45° from z and φ = 45° from x", "field": "at θ = 86° from z and φ = 45° from x", "electrons_part_pm_per_V": 0.01, "ions_part_pm_per_V": 0.6, "clamped_permittivity_along_the_field": 8.2, "vibrations_that_give_most": [{"frequency_cm-1": 283, "part_pm_per_V": 0.9, "kinetic_energy": "78% on S, 11% on Cu and 11% on Si"}, {"frequency_cm-1": 90, "part_pm_per_V": -0.13, "kinetic_energy": "44% on Cu, 33% on S and 21% on Mg"}]}, "r_pm_per_V": {"r41": 0.61, "r63": 0.09}, "electrons_parts_pm_per_V": {"r41": 0.01, "r63": 0.01}, "ions_parts_pm_per_V": {"r41": 0.6, "r63": 0.08}, "refractive_indices_for_light_polarised": {"across c": 2.434, "along c": 2.522}}, "structure": {"cell": {"a": 5.391, "c": 10.228}, "sites": [["Cu", "4d", 0, 0.5, 0.25], ["Mg", "2a", 0, 0, 0], ["Si", "2b", 0, 0, 0.5], ["S", "8i", 0.2249, 0.2249, 0.3742]], "relaxed_in": "r²SCAN", "starting_structure": "a calculated one from the Open Quantum Materials Database"}, "ground_state": {"method": "r²SCAN", "program": "dft", "energy_above_hull_meV_per_atom": 3, "magnetic_order": "none"}, "notes_on_the_results": {"notes": ["The electrons' response keeps r²SCAN's own gap, which is about 2.1 eV on its k-mesh, though a mesh can miss the band edges. The cell is clamped, as above its acoustic resonances, so the part that a piezoelectric strain adds is left out.", "The product n³r is largest for about the same light and field as r.", "The ratio of n³r to the clamped permittivity along the field is largest for about the same light and field as r.", "The structure was relaxed with older ones. The vibrations and the Born charges have the older ones too."]}, "run_times": {"this_property": ["r²SCAN DFPT Γ-point phonons, permittivity and Born charges with their ground state (8 atoms, 5×5×5 k-mesh, further k-points of its own for the field's response): 21 s on 16 vCPUs (AMD EPYC).", "r²SCAN DFPT Raman tensors and χ⁽²⁾ with their ground state (8 atoms, 5×5×5 k-mesh, further k-points of its own for the field's response): 5.2 min on 16 vCPUs (Intel Xeon).", "Together these used 89 vCPU-minutes."]}}